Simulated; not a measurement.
{"formula": "Pd7Au5", "space_group": "C2/m", "property": "orbital make-up of the electronic states", "method": {"name": "r²SCAN, with Löwdin's projections of the states", "program": "our DFT code", "known_error": "In our tests on 61 crystals, our DFT code and VASP agreed within 0.05 eV on a centre and 1 point on a share nine times in ten, but another choice of orbitals often changes a share by 10 to 60% of itself, and typically moves a centre by 0.1 eV, or by 0.3 for an early metal's d and 0.7 for a metal's p."}, "notes": ["Our DFT code projects the states on free atoms' orbitals, made orthogonal by Löwdin's method, and our own script averages over energy, so counts and shares are approximate.", "A shell's centre is the mean energy of the middle 80% of its filled states, over all its element's atoms, and its marks are the means around their 10% and 90% points. Its count includes its share of the bonds, so a formally empty shell has one too.", "Energies are from the Fermi level, and states are counted down to −12 eV. A shell may have gaps between its marks, so its centre is a mean and needn't be a level. Weight in a distant band can pull a mark far out, and the centre too.", "Densities of states are of both spins, and are converged to about 5%, except beside narrow peaks and in dips. Those at the Fermi level are averaged over about 0.1 eV, so beside a steep edge they take in its tail.", "The rest of the states lies in shells that aren't named, such as most elements' outer s, or in no orbital, as between the atoms. Most metals' empty p shells aren't projected on, so their neighbours' counts and shares take in part of that weight.", "These states are calculated without spin–orbit coupling, which would split Au 5d."], "structure": {"cell": {"a": 14.647, "b": 2.819, "c": 10.53, "beta": 117.87}, "sites": [["Pd", "2a", 0, 0, 0], ["Pd", "4i", 0.1385, 0, 0.7484], ["Pd", "4i", 0.1661, 0, 0.4985], ["Pd", "4i", 0.4727, 0, 0.7494], ["Au", "2d", 0, 0.5, 0.5], ["Au", "4i", 0.1943, 0, 0.2538], ["Au", "4i", 0.336, 0, 0.0033]], "relaxed_in": "r²SCAN", "starting_structure": "a calculated one from the Alexandria database"}, "values": {"filled_shells": {"Pd 4d": {"electrons_per_atom": 9.4, "centre_eV": -2.04, "lower_mark_eV": -4.5, "upper_mark_eV": -0.3}, "Au 5d": {"electrons_per_atom": 9.7, "centre_eV": -3.89, "lower_mark_eV": -5.6, "upper_mark_eV": -1.3}}, "states_at_the_fermi_level_per_eV_per_atom": 1.0, "mean_states_per_eV_per_atom_in_ranges_from_the_fermi_level": {"−1.5 to 0 eV": 1.82, "−0.3 to 0 eV": 1.84, "0 to 0.3 eV": 0.47, "0 to 1.5 eV": 0.31}, "shares_at_the_fermi_level_percent": {"Pd 4d": 83, "Au 5d": 10, "the rest": 8}, "states_at_the_fermi_level_per_eV_per_atom_of_its_element": {"Pd 4d": 1.42, "Au 5d": 0.23}}, "ground_state": {"method": "r²SCAN", "program": "our DFT code", "energy_above_hull_meV_per_atom": 36, "magnetic_order": "none"}, "notes_on_the_results": {"notes": ["Within 1.5 eV of the Fermi level the density of states, per eV and atom and averaged over about 0.1 eV, is highest (2.24) at −0.40 eV. Within 1.5 eV of the Fermi level it is lowest (0.27) at +0.80 eV."]}, "run_times": {"this_property": ["Our DFT code, r²SCAN single point with density of states (12 atoms, 13×13×13 k-mesh, 24×24×24 k-mesh for the density of states): 4.5 min on 16 vCPUs (AMD EPYC)."]}}